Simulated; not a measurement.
{"formula": "Cu2CdGeTeSe3", "space_group": "Cm", "property": "surface energy and band edges", "of": {"face": "(1 1 0)", "terminations": ["half a plane of Te, with Cu at 0.66 Å beneath it as cut", "half a plane of Te, with Cd at 0.67 Å beneath it as cut"]}, "method": {"name": "r²SCAN+rVV10 on a slab, with HSE06 for the band edges that are marked so", "program": "dft", "known_error": "In our tests on ten faces, ionisation energies were on average 0.4 eV off in HSE06 and 0.8 in r²SCAN, and up to 1.1 and 1.7 too low (MgO), and seven faces' affinities 0.3 and 0.4 eV off on average, and up to 0.9 and 1.2; the surface energy is untested."}, "notes": ["The band edges given are the crystal's own.", "The surface stress is rough: in our test on one face of a metal, it went from 0.8 to 1.9 N/m with the mesh and the thickness.", "The cut leaves half of one plane on each side, and a face that ends in a whole plane can have very different values.", "The slab's two sides differ, so its energy and stress are their means, and any pair of numbers is in the order of the terminations.", "The slab is bare and stoichiometric. A learned potential (PET-OMat) chose its cut and starting positions, from which r²SCAN+rVV10 relaxed it, with its middle held. A reconstruction may have been missed.", "The remaining notes are on the crystal's structure and ground state.", "The ground state's two gaps alone don't show whether spin–orbit coupling has inverted the bands.", "r²SCAN+rVV10 puts Cu's and Ag's filled d levels too high, so such a compound's gap is typically 0.6 to 1.1 eV too narrow, and can close."], "caution": "Some of these results are doubtful; see the notes after them.", "values": {"mean_surface_energy_J_per_m2": 0.61, "ionisation_energy_eV": [5.35, 4.52], "electron_affinity_eV": [5.21, 4.38], "ionisation_energy_hse06_eV": [5.63, 4.98], "electron_affinity_hse06_eV": [4.83, 4.18], "work_function_eV": [5.41, 4.58], "mean_tensile_surface_stress_averaged_over_directions_N_per_m": 0.5, "outer_atoms_move_out_from_slab_middle_A": [{"Te": -0.02}, {"Te": 0.49}]}, "structure": {"cell": {"a": 8.29, "b": 8.259, "c": 6.937, "beta": 125.91}, "sites": [["Cu", "4b", 0, 0.2365, 0], ["Cd", "2a", 0.4921, 0, 0.4749], ["Ge", "2a", 0.978, 0, 0.4824], ["Te", "2a", 0.3632, 0, 0.7678], ["Se", "2a", 0.8868, 0, 0.7536], ["Se", "4b", 0.3545, 0.2704, 0.2157]], "relaxed_in": "r²SCAN+rVV10", "starting_structure": "a calculated one from the Open Quantum Materials Database", "slab": {"atoms": 64, "thickness_A": 20.8, "surface_cell": {"a": 5.85, "b": 12.62, "gamma": 89.6}}}, "ground_state": {"method": "r²SCAN+rVV10", "program": "dft", "energy_above_hull_meV_per_atom": 17, "magnetic_order": "none"}, "notes_on_the_results": {"notes": ["Relaxing forms new Cd–Se bonds of 2.47 Å in place of severed ones.", "It moves Cd atoms by up to 4.0 Å, so the values are of a face that has rearranged, and may no longer end as it was cut.", "The slab has no gap, because its faces have states of their own or charge passes between them. Moments or a larger reconstruction could open a gap and lower the energy.", "HSE06 was run on a mesh that is coarse for a slab with no gap, so its band edges are less sure.", "The cut breaks 2.7 Cd–Se (2.67 Å), 2.7 Cu–Se (2.41 Å), 2.7 Cu–Te (2.54 Å), 1.4 Cd–Te (2.80 Å) and 1.4 Ge–Te (2.59 Å) bonds per nm², for the two new faces together.", "The values leave out spin–orbit coupling, which takes the crystal's gap from 0.14 to 0.07 eV, and can move both band edges. If it inverts the bands, the real face may have states that cross the gap.", "Another cut of this face gives 0.59 J/m², as the mean of its two sides."]}, "run_times": {"this_property": ["The learned potential PET-OMat, first guess at the structure, which DFT may not use (8 atoms): 13 s on 4 vCPUs (AMD EPYC).", "The learned potential PET-OMat, screening and relaxations of candidate slabs, 3 runs (at most 128 atoms): from 42 s (1 face) to 2.7 min (13 faces) on 16 vCPUs, summing to 4.6 min.", "r²SCAN+rVV10 single point, 27 runs: from 23 s (24 atoms, 9 k-points, cell with vacuum) to 8.9 min (64 atoms, 50 k-points, cell with vacuum) on 16 vCPUs (AMD EPYC), summing to 63 min.", "r²SCAN+rVV10 single point, 4 runs: from 29 s (8 atoms, 150 k-points) to 51 s (24 atoms, 9 k-points, cell with vacuum) on 4 vCPUs (AMD EPYC), summing to 2.6 min.", "r²SCAN+rVV10 relaxation in a fixed cell, 13 runs (cell with vacuum): from 42 s (32 atoms, 16 k-points, 5 steps) to 18 min (64 atoms, 21 k-points, 15 steps) on 16 vCPUs (AMD EPYC), summing to 41 min.", "r²SCAN+rVV10 single point with band energies, 2 runs (cell with vacuum): 4.7 min (64 atoms, 15 k-points, bands at 17 k-points) and 5.1 min (32 atoms, 25 k-points, bands at 38 k-points) on 16 vCPUs.", "r²SCAN+rVV10 single point with band energies, 2 runs (8 atoms, bands at 1 k-point): 18 s (75 k-points) and 20 s (100 k-points) on 4 vCPUs (AMD EPYC).", "HSE06 single point with band energies, 2 runs (8 atoms, 75 k-points): 33 s (bands at 5 k-points) and 47 s (bands at 3 k-points) on 16 vCPUs (AMD EPYC).", "HSE06 single point, 4 runs: from 76 s (8 atoms, 75 k-points) to 18 min (24 atoms, 9 k-points, cell with vacuum) on 16 vCPUs (AMD EPYC), summing to 44 min.", "HSE06 single point, 2 runs (48 atoms, cell with vacuum): 39 min (6 k-points) and 1.7 h (8 k-points) on 32 vCPUs (AMD EPYC).", "Together these used 119 vCPU-hours.", "These runs were for 5 cuts of its faces together."]}}